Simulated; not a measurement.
{"formula": "FeSiO3", "space_group": "P2_1/c", "property": "band gap", "method": {"name": "HSE06, without phonons or spin–orbit coupling", "program": "dft", "known_error": "In our tests on 44 magnetic insulators of 3d metals, HSE06 missed the measured gap, mostly an edge of absorption, by 0.7 eV on average, and was usually too wide."}, "notes": ["Excitations within a partly filled d shell can absorb light far below this gap.", "Coordinates of k are in the reciprocal axes of the conventional cell.", "The remaining notes are on the crystal's structure and ground state.", "The measured crystal that matches it was made under high pressure, and may be only metastable at normal pressure.", "r²SCAN+U can choose the wrong magnetic order, or give one to a crystal that really has none."], "structure": {"cell": {"a": 9.49, "b": 9.099, "c": 5.251, "beta": 103.27}, "sites": [["Fe", "4e", 0.243, 0.0125, 0.4697], ["Fe", "4e", 0.25, 0.6545, 0.4752], ["Si", "4e", 0.0527, 0.1665, 0.81], ["Si", "4e", 0.4531, 0.1612, 0.2469], ["O", "4e", 0.1044, 0.203, 0.1279], ["O", "4e", 0.123, 0.6659, 0.7655], ["O", "4e", 0.1319, 0.0197, 0.7471], ["O", "4e", 0.3724, 0.6587, 0.1875], ["O", "4e", 0.3718, 0.0051, 0.2097], ["O", "4e", 0.3942, 0.2318, 0.4932]], "relaxed_in": "r²SCAN+U (U = 2.5 eV on Fe)", "starting_structure": "a calculated one from the Materials Project"}, "values": {"band_gap_eV": 3.25, "gap_type": "direct", "valence_top_at": "Γ", "conduction_bottom_at": "Γ", "least_direct_gap_eV": 3.25, "sizes_of_the_largest_moments_within_atomic_spheres_μB": {"Fe": 3.49}}, "ground_state": {"method": "r²SCAN+U", "program": "dft", "energy_above_hull_meV_per_atom": 0, "band_gap_eV": 2.69, "magnetic_order": "antiferromagnetic"}, "notes_on_the_results": {"notes": ["The valence bands are as high at the zone-boundary point k = (0.5, 0.5, 0), to within 0.01 eV."]}, "run_times": {"this_property": ["HSE06 single point with band energies (40 atoms, 20 k-points, bands at 6 k-points, spin-polarised): 2.8 min on 16 vCPUs (AMD EPYC)."]}}